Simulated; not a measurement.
{"formula": "Re2SbO6", "space_group": "C2/c", "property": "Bader charges", "method": {"name": "r²SCAN, with Bader's analysis of the density", "program": "our DFT code", "known_error": "In our tests on over 100 crystals, our DFT code's and VASP's mean charges of an element differed by 0.01 e in the median, and by about 0.3 e at most, in perchlorates, where our DFT code's match a calculation with all the electrons."}, "notes": ["Sites are numbered by element in the order of the structure's list, and are given only where an element's atoms differ by 0.05 e or more.", "A Bader charge is not an oxidation state: in a salt it's usually smaller, and in an alloy it also counts how the atoms share the space.", "Our own script averages the atoms' charges, and gives any maximum of the density on a bond between two like atoms of a non-metal or metalloid to those atoms.", "Electrons between the atoms, as in an electride, count as an atom's unless the density has a maximum there.", "The values leave out spin–orbit coupling."], "structure": {"cell": {"a": 16.066, "b": 4.941, "c": 5.485, "beta": 91.81}, "sites": [["Re", "8f", 0.1816, 0.2331, 0.3905], ["Sb", "4e", 0, 0.696, 0.25], ["O", "8f", 0.0693, 0.4114, 0.4254], ["O", "8f", 0.141, 0.0292, 0.1133], ["O", "8f", 0.2152, 0.4763, 0.6721]], "relaxed_in": "r²SCAN", "starting_structure": "a calculated one from the Materials Project"}, "values": {"mean_charges_e": {"Re": 2.37, "Sb": 2.04, "O": -1.13}, "charges_of_unlike_sites_e": {"O1": -1.24, "O2": -1.07, "O3": -1.07}, "mean_basin_volumes_Å3": {"Re": 10.2, "Sb": 18.1, "O": 11.7}}, "ground_state": {"method": "r²SCAN", "program": "our DFT code", "energy_above_hull_meV_per_atom": 0, "magnetic_order": "none"}, "run_times": {"this_property": ["Our DFT code, r²SCAN single point with Bader charges (18 atoms, 400 k-points): 16 s on 16 vCPUs (AMD EPYC)."]}}